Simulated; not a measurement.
{"formula": "Y3IrPd2In3", "space_group": "P-62m", "property": "electric field gradients and quadrupole couplings", "method": {"name": "r²SCAN", "program": "our DFT code", "known_error": "These runs use's own PAW data, which differ from the ground state's."}, "notes": ["The gradients are for atoms at rest. Vzz is the tensor's principal value of largest size. A coupling is the size of eQVzz/h, for the isotope's tabulated quadrupole moment Q (Stone, IAEA, INDC(NDS)-0833, 2021).", "Spin–orbit coupling is left out, which can move the gradients at and beside Ir and In. In our tests it moved some heavy elements' by next to nothing, and Bi's in Bi₂Se₃ by over half."], "caution": "Some of these results are doubtful; see the notes after them.", "structure": {"cell": {"a": 7.554, "c": 3.958}, "sites": [["Y", "3f", 0.4004, 0, 0], ["Ir", "1a", 0, 0, 0], ["Pd", "2d", "1/3", "2/3", 0.5], ["In", "3g", 0.7439, 0, 0.5]], "relaxed_in": "r²SCAN", "starting_structure": "a calculated one from the Open Quantum Materials Database"}, "values": {"sites": {"Y": {"Vzz_1e21_V_per_m2": -1.29, "asymmetry": 0.33}, "Ir": {"Vzz_1e21_V_per_m2": 12.6, "asymmetry": 0.0, "Vzz_axis": "along c", "isotope": "191Ir", "quadrupole_coupling_size_MHz": 248, "highest_NQR_line_MHz": 124}, "Pd": {"Vzz_1e21_V_per_m2": 11.6, "asymmetry": 0.0, "isotope": "105Pd", "quadrupole_coupling_size_MHz": 186, "highest_NQR_line_MHz": 55.7}, "In": {"Vzz_1e21_V_per_m2": 2.33, "asymmetry": 0.26, "isotope": "115In", "quadrupole_coupling_size_MHz": 43.5, "highest_NQR_line_MHz": 7.2}}}, "ground_state": {"method": "r²SCAN", "program": "our DFT code", "energy_above_hull_meV_per_atom": 24, "magnetic_order": "none"}, "notes_on_the_results": {"notes": ["By Löwdin's projections in our DFT code, Ir's d orbitals hold 8.20 electrons, and dxy + dx²−y² − (dxz + dyz)/2 − dz² is +0.06, with z along the axis of Vzz. These counts move charge from anions to cations, so they compare only between sites with like neighbours, and to about 0.03 electron. A positive imbalance makes Vzz more positive, but uneven p orbitals, which aren't counted, often outweigh it.", "The gradient at Pd is what is left of large parts that cancel. In our repeats of gradients over 0.3 × 10²¹ V/m² that passed our other checks, our DFT code's and VASP's sizes differed by over a quarter at 3 of 36 sites of Pd.", "The gradient at Ir is less sure than the known error says.", "At Y, Pd and In, a coarser mesh of k-points may change the gradient by up to a quarter, or by 0.04 × 10²¹ V/m² where it is small."]}, "run_times": {"this_property": ["Our DFT code, r²SCAN single point with electric field gradients (9 atoms, 2,541 k-points): 2.8 min on 4 vCPUs (Intel Xeon).", "Our DFT code, r²SCAN single point with electric field gradients on a coarser k-mesh as a check (9 atoms, 1,296 k-points): 50 s on 4 vCPUs (Intel Xeon).", "Our DFT code, r²SCAN single point (9 atoms, 588 k-points): 33 s on 4 vCPUs (AMD EPYC).", "Together these used 17 vCPU-minutes."]}}